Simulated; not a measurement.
{"formula": "ScNiRhPd", "space_group": "Pmmm", "property": "optical response and colour of a metal", "method": {"name": "r²SCAN", "program": "dft", "known_error": "In our tests on 21 metals, its reflectance near 633 nm missed the measured one by 4 percentage points in the median, but by 19 to 28 in copper, TiN and AuAl₂, and in an earlier test by 38 in VN."}, "notes": ["The spectrum is that of independent particles, without local fields or spin–orbit coupling. The free electrons' damping isn't calculated, but taken as 0.1 eV. The transitions between bands are smeared by 0.1 eV, and their lifetimes, which would smooth peaks and dips, are left out.", "A reflectance is a flat surface's at normal incidence, and the colour is that of its mirror reflection in daylight. They and ε are means over polarisations. The film is free-standing and has that mean ε, and the sunlight is AM1.5G. The sphere is far smaller than the wavelength, and a value for a range is a mean over photon energy. The dip is the lowest clear local minimum from 390 to 750 nm, and its place is only rough.", "These are the figures of the magnetic order that is given, and can change much with that order. The plasma energy and colour can be far off if the moments are false.", "The lowest plasmon is taken as the first energy at which ε₁ rises through zero with an ε₂ under 2, or under 5 if that zero is sharp. The strongest peak of energy loss can lie far higher. Over 8 eV ε₁ often grazes zero, so the plasmon can be many eV wide, and another zero could have counted. Its energy hasn't been tested against measurement.", "The remaining notes are on the crystal's structure and ground state.", "r²SCAN can give a metal moments that are too large, or that the real one lacks, and can choose the wrong order."], "values": {"unscreened_plasma_energy_of_free_electrons_eV": 4.94, "least_unscreened_plasma_energy_over_polarisations_eV": 4.76, "polarisation_of_plasmon_and_onset": "none, as they are those of the mean ε", "lowest_plasmon_eV": 10.1, "interband_onset_eV": null, "reflectance_percent": {"450 nm": 61, "550 nm": 54, "633 nm": 50, "650 nm": 50}, "permittivity_at_633_nm": {"ε1": 8.7, "ε2": 21}, "dip_in_reflectance": {"wavelength_nm": 700, "reflectance_percent": 50}, "interband_ε2": {"0.5 eV": 26, "0.75 eV": 41, "1 eV": 36, "1.25 eV": 21, "1.5 eV": 21, "2 eV": 21, "3 eV": 19, "5 eV": 7.9}, "colour_CIELAB": {"L*": 78, "a*": -1, "b*": -7, "C*": 7}, "sunlight_absorbed_by_an_opaque_piece_percent": 42, "daylight_through_a_10_nm_film_percent": 17, "width_of_hyperbolic_range_eV": 0.0, "absorption_of_a_small_sphere_in_water_um2_per_um3": {"400 to 700 nm": 10, "700 to 1350 nm": 5.7}, "mean_interband_ε2_from_800_to_2500_nm": 30}, "structure": {"cell": {"a": 3.703, "b": 3.891, "c": 4}, "sites": [["Sc", "1a", 0, 0, 0], ["Ni", "1g", 0, 0.5, 0.5], ["Rh", "1f", 0.5, 0.5, 0], ["Pd", "1d", 0.5, 0, 0.5]], "relaxed_in": "r²SCAN", "starting_structure": "a calculated one from the Alexandria database"}, "ground_state": {"method": "r²SCAN", "program": "dft", "energy_above_hull_meV_per_atom": 60, "magnetic_order": "ferromagnetic"}, "notes_on_the_results": {"notes": ["The free electrons' plasma energy is 4.94 eV (4.9 along a, 4.8 along b and 5.1 along c). The mean ε₁ first rises through zero at 1.30 eV, but with an ε₂ of 22 that is too damped to count as a plasmon. The lowest zero that is sharp, or has little loss, is the plasmon at 10.10 eV.", "Up to 8 eV, the mean ε₂ of the transitions between bands has local peaks of 43 at 0.8 eV and 29 at 2.5 eV. It is already over 1 at 0.3 eV, the lowest energy that is looked at, so no onset is given. A clear window, in which it stays under 1 just above the plasmon, is looked for only where the plasmon lies under 5 eV.", "At 633 nm, depending on the polarisation, it reflects 49% along a, 53% along b and 49% along c, a contrast of 4 points.", "The absorption of a small sphere of it in water has no strong, clear peak between 0.5 and 5 eV, but rises to 65 μm² per μm³ by 5 eV. The sphere's plasmon needs ε₁ near −3.5 and a small ε₂.", "From 1.24 eV to 1.75 eV, ε₁ is negative for one polarisation and positive for another, and that is the widest of several such stretches. But to count as hyperbolic it has to be larger in size than ε₂ in both, and no such range is 0.05 eV wide. Within that stretch it comes nearest at 1.27 eV, where ε is 1.9 + 17i along a, −2.7 + 24i along b and −3.0 + 24i along c."]}, "run_times": {"this_property": ["r²SCAN single point with independent-particle optics (4 atoms, 3,640 k-points, 1,820-point k-mesh for the optics, 72 bands, k·p interpolation between the k-points, spin-polarised): 58 s on 16 vCPUs (AMD EPYC)."]}}